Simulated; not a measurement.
{"formula": "C34H44", "space_group": "P-1", "property": "relaxed structure and formation energy", "method": {"name": "r²SCAN+rVV10", "program": "dft", "known_error": "On molecular and organic crystals with hydrogen in our tests, none with a Hubbard U, it put 14 formation energies 0.1 eV per atom below their measured enthalpies, and made volumes 5% too small, on average. Its competing phases and elements may have used any of our builds. Put on one zero, their energies agreed within 0.13 meV per atom in nine of ten, but about one magnetic run in fifty ended in another state."}, "notes": ["The hull is built from a list of measured and predicted phases of these elements, in the same method. Most of those were relaxed by a learned potential and then loosely by DFT, which in a few left the potential's cell as it was.", "The formation energy leaves out zero-point energy, which matters with so much hydrogen.", "The cohesive energy is relative to free atoms, and not to free molecules.", "An organic compound can lie far above the hull and still keep, since its bonds change only over high barriers.", "The groups are judged by their atoms' distances, and leave out bonds to metals.", "A label such as C1 counts that element's sites, in the structure's order.", "The formation energy is relative to graphite and H₂ molecules.", "Our list of phases has no other structure of this formula, so none was compared."], "caution": "Some of these results are doubtful; see the notes after them.", "values": {"formation_energy_eV_per_atom": -0.104, "energy_above_hull_meV_per_atom": 78, "cohesive_energy_eV_per_atom": 4.78, "band_gap_eV": 1.57, "gap_is_direct": true, "least_direct_gap_eV": 1.57, "density_g_per_cm3": 1.19, "volume_Å3_per_atom": 8.07, "magnetic_order": "none", "covalent_groups_of_non_metals_per_formula_unit": {"C34H44": 1}, "dimensions_of_bonding": 0, "is_polar": false, "nearest_neighbours_Å": {"C–H": 1.08, "C–C": 1.37}, "neighbours": {"C1, C9, C13, C14, C16 and C17": "2 H at 1.10 Å (105 to 107° apart) and 2 C at 1.50 to 1.53 Å (C–C–C 111 to 117°)", "C2, C4, C5, C8 and C15": "3 C at 1.37 to 1.50 Å", "C3, C7, C11 and C12": "1 H at 1.08 to 1.09 Å and 2 C at 1.37 to 1.42 Å (C–C–C 122°)", "C6 and C10": "3 H at 1.09 Å and 1 C at 1.52 Å", "H1, H2, H3, H4, H5, H6, H7, H8, H9, H10, H11, H12, H13, H14, H15, H16, H17, H18, H19, H20, H21 and H22": "1 C at 1.08 to 1.10 Å"}, "lowest_mixture_of_other_formulas": [{"formula": "CH4", "space_group": "I-43m", "share_of_atoms": 0.705, "formation_energy_eV_per_atom": -0.258, "structure_is_from": "the Materials Project"}, {"formula": "C", "share_of_atoms": 0.295}], "energy_above_that_mixture_meV_per_atom": 78}, "measured": ["Measured at 223 K: a = 5.392 Å, b = 8.660 Å, c = 15.190 Å, α = 101.41°, β = 98.80° and γ = 99.35° (Kitamura et al., CrystEngComm, 2007; COD 7202969). The relaxed volume is 6.5% smaller. In the measured cell, the relaxed fractional coordinates put every atom but H within 0.13 Å of its measured place, and every H within 0.48 Å. A measured place of H is often rough, above all where it was found with X-rays, which hardly see H and put it too near the atom that it is bonded to.", "Measured: volume 8.63 Å³/atom (223 K, diffraction)."], "structure": {"cell": {"a": 5.26, "b": 8.427, "c": 14.897, "alpha": 101.89, "beta": 98.93, "gamma": 97.43}, "sites": [["C", "2i", 0.013, 0.4945, 0.3681], ["C", "2i", 0.0164, 0.0244, 0.6744], ["C", "2i", 0.0805, 0.0118, 0.1777], ["C", "2i", 0.0817, 0.0643, 0.7749], ["C", "2i", 0.1151, 0.058, 0.5236], ["C", "2i", 0.1838, 0.5654, 0.3075], ["C", "2i", 0.1729, 0.0958, 0.6215], ["C", "2i", 0.2152, 0.0932, 0.3731], ["C", "2i", 0.2212, 0.6288, 0.6901], ["C", "2i", 0.2274, 0.6566, 0.9345], ["C", "2i", 0.2738, 0.1299, 0.4702], ["C", "2i", 0.3072, 0.128, 0.2244], ["C", "2i", 0.3231, 0.1871, 0.8223], ["C", "2i", 0.3325, 0.6733, 0.0376], ["C", "2i", 0.3777, 0.1706, 0.3196], ["C", "2i", 0.3865, 0.7043, 0.6297], ["C", "2i", 0.4128, 0.2052, 0.9265], ["H", "2i", 0.037, 0.9844, 0.102], ["H", "2i", 0.0474, 0.5673, 0.9094], ["H", "2i", 0.0534, 0.4059, 0.5862], ["H", "2i", 0.0822, 0.6408, 0.2672], ["H", "2i", 0.1274, 0.4335, 0.4145], ["H", "2i", 0.1524, 0.7255, 0.7367], ["H", "2i", 0.1877, 0.7126, 0.0792], ["H", "2i", 0.1865, 0.7741, 0.9204], ["H", "2i", 0.24, 0.4668, 0.2584], ["H", "2i", 0.264, 0.2464, 0.9658], ["H", "2i", 0.2615, 0.7609, 0.5837], ["H", "2i", 0.3621, 0.6428, 0.3497], ["H", "2i", 0.2962, 0.3084, 0.8096], ["H", "2i", 0.3472, 0.1831, 0.656], ["H", "2i", 0.3393, 0.5669, 0.7348], ["H", "2i", 0.3637, 0.553, 0.0501], ["H", "2i", 0.3693, 0.6162, 0.8921], ["H", "2i", 0.4263, 0.1836, 0.1821], ["H", "2i", 0.4478, 0.2163, 0.5068], ["H", "2i", 0.4418, 0.085, 0.9403], ["H", "2i", 0.4501, 0.6051, 0.5825], ["H", "2i", 0.4849, 0.1543, 0.7879]], "relaxed_in": "r²SCAN+rVV10", "before_relaxation": {"source": "a measured one from the Crystallography Open Database", "space_group": "P-1", "cell": {"a": 5.392, "b": 8.66, "c": 15.19, "alpha": 101.41, "beta": 98.8, "gamma": 99.35}, "sites": [["C", "2i", 0.0007, 0.497, 0.3674], ["C", "2i", 0.0222, 0.0195, 0.6714], ["C", "2i", 0.0702, 0.0187, 0.183], ["C", "2i", 0.0891, 0.0563, 0.7699], ["C", "2i", 0.1149, 0.0563, 0.5231], ["C", "2i", 0.1646, 0.5715, 0.3075], ["C", "2i", 0.1754, 0.0902, 0.619], ["C", "2i", 0.2102, 0.0952, 0.3752], ["C", "2i", 0.2303, 0.6275, 0.689], ["C", "2i", 0.2397, 0.6654, 0.9413], ["C", "2i", 0.2704, 0.1288, 0.4696], ["C", "2i", 0.2997, 0.1336, 0.2294], ["C", "2i", 0.3317, 0.177, 0.817], ["C", "2i", 0.3348, 0.6829, 0.0427], ["C", "2i", 0.3716, 0.1728, 0.3212], ["C", "2i", 0.3909, 0.7039, 0.6292], ["C", "2i", 0.4134, 0.197, 0.9199], ["H", "2i", 0.031, 0.995, 0.117], ["H", "2i", 0.058, 0.586, 0.918], ["H", "2i", 0.065, 0.421, 0.591], ["H", "2i", 0.067, 0.63, 0.269], ["H", "2i", 0.106, 0.442, 0.41], ["H", "2i", 0.167, 0.716, 0.725], ["H", "2i", 0.207, 0.715, 0.076], ["H", "2i", 0.212, 0.776, 0.932], ["H", "2i", 0.243, 0.492, 0.268], ["H", "2i", 0.279, 0.236, 0.957], ["H", "2i", 0.281, 0.759, 0.593], ["H", "2i", 0.29, 0.661, 0.337], ["H", "2i", 0.309, 0.286, 0.805], ["H", "2i", 0.332, 0.164, 0.646], ["H", "2i", 0.34, 0.578, 0.728], ["H", "2i", 0.351, 0.584, 0.057], ["H", "2i", 0.368, 0.622, 0.897], ["H", "2i", 0.402, 0.18, 0.19], ["H", "2i", 0.432, 0.202, 0.505], ["H", "2i", 0.445, 0.084, 0.933], ["H", "2i", 0.446, 0.616, 0.587], ["H", "2i", 0.477, 0.149, 0.788]]}}, "notes_on_the_results": {"notes": ["DFT reaches this structure both by itself and after a learned potential has taken the relaxation's first steps. No distortion of lower symmetry was looked for, except any that an order of spins or orbitals brings, so the crystal may be unstable against one.", "Its volume ends 7% smaller than in the measured structure from which it began. The calculation leaves out thermal and zero-point expansion.", "The strongest bonds, judged by their lengths, form separate C₃₄H₄₄ groups, and the shortest contact between those is H–H at 2.00 Å. Between atoms other than H it is C–C at 3.51 Å.", "No moments survive from a start with parallel spins.", "The band gap is direct, at the zone-boundary point k = (0, 0, 0.5). Here k is in the reciprocal axes of the conventional cell.", "In our tests on crystals of molecules, so narrow a gap in r²SCAN+rVV10 was typically 25 to 40% narrower than HSE06's, which may itself be too narrow."]}, "run_times": {"relaxation_and_ground_state": ["The learned potential PET-MAD, first guess at the structure, which DFT may not use (78 atoms): 59 s on 4 vCPUs (AMD EPYC).", "r²SCAN+rVV10 single point, 2 runs (78 atoms, spin-polarised): 11 s (16 k-points) and 17 s (20 k-points) on 16 vCPUs.", "r²SCAN+rVV10 relaxation, 4 runs (78 atoms): from 16 s (20 k-points, 2 steps) to 54 s (16 k-points, 13 steps) on 16 vCPUs (Intel Xeon), summing to 2.2 min.", "r²SCAN+rVV10 single point with band energies, 2 runs (78 atoms, 20 k-points): 10 s (bands at 7 k-points) and 83 s (bands at 76 k-points) on 16 vCPUs.", "Together these used 72 vCPU-minutes."]}}